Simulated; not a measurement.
{"formula": "Y2Au3ZnAl4", "space_group": "P-4m2", "property": "optical response and colour of a metal", "method": {"name": "r²SCAN", "program": "dft", "known_error": "In our tests on 21 metals, its reflectance near 633 nm missed the measured one by 4 percentage points in the median, but by 19 to 28 in copper, TiN and AuAl₂, and in an earlier test by 38 in VN."}, "notes": ["The spectrum is that of independent particles, without local fields or spin–orbit coupling. The free electrons' damping isn't calculated, but taken as 0.1 eV. The transitions between bands are smeared by 0.1 eV, and their lifetimes, which would smooth peaks and dips, are left out.", "A reflectance is a flat surface's at normal incidence, and the colour is that of its mirror reflection in daylight. They and ε are means over polarisations. The film is free-standing and has that mean ε, and the sunlight is AM1.5G. The sphere is far smaller than the wavelength, and a value for a range is a mean over photon energy. The dip is the lowest clear local minimum from 390 to 750 nm, and its place is only rough.", "r²SCAN puts the filled d bands of Au too high, so any transitions from them begin too low, in a true metal by some tenths of an eV.", "The lowest plasmon is taken as the first energy at which ε₁ rises through zero with an ε₂ under 2, or under 5 if that zero is sharp. The strongest peak of energy loss can lie far higher. Over 8 eV ε₁ often grazes zero, so the plasmon can be many eV wide, and another zero could have counted. Its energy hasn't been tested against measurement."], "values": {"unscreened_plasma_energy_of_free_electrons_eV": 5.4, "least_unscreened_plasma_energy_over_polarisations_eV": 4.66, "polarisation_of_plasmon_and_onset": "across c", "lowest_plasmon_eV": 13.77, "interband_onset_eV": null, "reflectance_percent": {"450 nm": 48, "550 nm": 44, "633 nm": 50, "650 nm": 56}, "permittivity_at_633_nm": {"ε1": -3.5, "ε2": 9.2}, "dip_in_reflectance": {"wavelength_nm": 410, "reflectance_percent": 41}, "interband_ε2": {"0.5 eV": 55, "0.75 eV": 32, "1 eV": 22, "1.25 eV": 20, "1.5 eV": 18, "2 eV": 8.8, "3 eV": 11, "5 eV": 7.2}, "plasmonic_quality_−ε1/ε2_at_633_nm": 0.38, "colour_CIELAB": {"L*": 73, "a*": 2, "b*": -3, "C*": 3}, "sunlight_absorbed_by_an_opaque_piece_percent": 39, "daylight_through_a_10_nm_film_percent": 36, "width_of_hyperbolic_range_eV": 0.0, "absorption_of_a_small_sphere_in_water_um2_per_um3": {"400 to 700 nm": 21, "700 to 1350 nm": 6.2}, "mean_interband_ε2_from_800_to_2500_nm": 26}, "structure": {"cell": {"a": 4.244, "c": 10.65}, "sites": [["Y", "2g", 0, 0.5, 0.246], ["Au", "1a", 0, 0, 0], ["Au", "2g", 0, 0.5, 0.6353], ["Zn", "1b", 0.5, 0.5, 0], ["Al", "1c", 0.5, 0.5, 0.5], ["Al", "1d", 0, 0, 0.5], ["Al", "2g", 0, 0.5, 0.8661]], "relaxed_in": "r²SCAN", "starting_structure": "a calculated one from the Alexandria database"}, "ground_state": {"method": "r²SCAN", "program": "dft", "energy_above_hull_meV_per_atom": 0, "magnetic_order": "none"}, "notes_on_the_results": {"notes": ["The free electrons' plasma energy is 5.40 eV (5.7 across c and 4.7 along c). The plasmon is given for light polarised across c, where the crystal conducts best. That polarisation's ε₁ first rises through zero at 2.05 eV, but with an ε₂ of 9.3 that is too damped to count as a plasmon. The lowest zero that is sharp, or has little loss, is the plasmon at 13.77 eV.", "Up to 8 eV, the mean ε₂ of the transitions between bands has local peaks of 15 at 2.5 eV and 13 at 4.0 eV. For light polarised across c, the ε₂ of the transitions between bands is already over 1 at 0.3 eV, the lowest energy that is looked at, so no onset is given. A clear window, in which it stays under 1 just above the plasmon, is looked for only where the plasmon lies under 5 eV.", "At 633 nm, depending on the polarisation, it reflects 49% across c and 53% along c, a contrast of 5 points by the unrounded values.", "Between 0.5 and 5 eV, a small sphere of it in water absorbs with its most prominent peak at 1.98 eV, where its cross-section for each volume is 23 μm² per μm³ and ε is −2.2 + 9.0i for the polarisation that absorbs most. By 5 eV that cross-section has risen further, to 73. The sphere's plasmon needs ε₁ near −3.5 and a small ε₂.", "From 3.47 eV to 3.82 eV, ε₁ is negative for one polarisation and positive for another, and that is the widest of several such stretches. But to count as hyperbolic it has to be larger in size than ε₂ in both, and no such range is 0.05 eV wide. Within that stretch it comes nearest at 3.72 eV, where ε is 0.69 + 12i across c and −0.65 + 12i along c."]}, "run_times": {"this_property": ["r²SCAN single point with independent-particle optics (10 atoms, 294 k-points, 66 empty bands, k·p interpolation between the k-points): 21 min on 4 vCPUs (AMD EPYC)."]}}